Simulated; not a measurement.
{"formula": "Cs2Hg3I8", "space_group": "Cm", "property": "relaxed structure and ground state", "method": {"name": "PBE0", "program": "dft", "in_general": "The crystal is relaxed with density functional theory in a plane-wave PAW code, using PBE0, a hybrid functional with a quarter of exact exchange, with spin. DFT starts from a learned potential's guess (PET-MAD or PET-OMat) where that lies near the starting structure, and from the starting structure too where the guess goes far. A few collinear magnetic orders are tried wherever a moment survives, and the relaxation keeps the starting symmetry unless such an order lowers it. All this is at 0 K, for perfectly ordered crystals, without zero-point energy, spin–orbit coupling, a Hubbard U or long-range dispersion forces. Here r²SCAN relaxes each crystal first and searches its magnetic orders. PBE0 then relaxes it again on a coarser k-mesh, and its energy is corrected to the usual mesh by the change that r²SCAN shows between the two. In HSE06, where we tested it, that leaves an error of about 2 meV per atom in an insulator, and up to 20 in a metal. Where both functionals give a crystal no moments and a gap of over 0.15 eV, and r²SCAN shows that the coarser mesh displaces its structure, that is corrected in the same way.", "caveats": ["PBE0 is meant for wide gaps. In our tests, those that it put under 5 eV were 0.5 eV too wide on average, though ZnO's and AgCl's were a little too narrow.", "Spin–orbit coupling, which is left out, may narrow this gap. In our tests on 207 iodides, pooled over methods from PBE and r²SCAN to hybrids and G₀W₀, it took 0.2 eV off the gap in the median, and up to 0.5."]}, "values": {"volume_Å3_per_atom": 51.36, "density_g_per_cm3": 4.68, "formation_energy_eV_per_atom": -0.858, "band_gap_eV": 3.52, "least_direct_gap_eV": 3.52, "magnetic_order": "none"}, "structure": {"cell": {"a": 7.606, "b": 22.523, "c": 8.253, "beta": 109.17}, "sites": [["Cs", "4b", 0, 0.1362, 0], ["Hg", "2a", 0.1714, 0, 0.5053], ["Hg", "4b", 0.3412, 0.1912, 0.6241], ["I", "2a", 0.2343, 0, 0.8474], ["I", "2a", 0.8591, 0, 0.2272], ["I", "4b", -0.0082, 0.3112, 0.9748], ["I", "4b", 0.4388, 0.3031, 0.5025], ["I", "4b", 0.4163, 0.0965, 0.4385]], "relaxed_in": "PBE0", "starting_structure": "a calculated one from the Materials Project", "before_relaxation": {"space_group": "Cm", "cell": {"a": 7.494, "b": 22.362, "c": 7.89, "beta": 109.2}, "sites": [["Cs", "4b", 0, 0.1328, 0], ["Hg", "2a", 0.2146, 0, 0.5385], ["Hg", "4b", 0.3611, 0.1924, 0.6295], ["I", "2a", 0.3013, 0, 0.9017], ["I", "2a", 0.8767, 0, 0.2675], ["I", "4b", 0.0023, 0.3075, 0.9974], ["I", "4b", 0.451, 0.306, 0.4931], ["I", "4b", 0.4538, 0.0957, 0.4472]]}}, "notes_on_the_results": {"notes": ["Relaxed Cs₂Hg₃I₈: space group Cm, 13 atoms in the primitive cell, 51.36 Å³ per atom, 4.68 g/cm³", "Neighbours: Cs has 8 I at 3.92 to 4.53 Å [1 more I at 5.34 Å]. Hg1 has 4 I (1 at 2.70, 1 at 2.71 and 2 at 3.03 Å) [HgI₄, with angles of 92, 105, 106 and 134°]. Hg2 has 4 I at 2.74 to 2.90 Å [HgI₄ tetrahedron, angles 102 to 118°]. I1 and I2 have 1 Hg at 2.70 to 2.71 Å and 2 Cs at 3.92 to 3.96 Å. I3 has 1 Hg at 2.74 Å and 3 Cs (1 at 3.95, 1 at 3.98 and 1 at 3.99 Å). I4 has 2 Hg at 2.89 and 2.90 Å (106° apart) and 2 Cs at 4.21 and 4.53 Å. I5 has 2 Hg at 2.79 and 3.03 Å (102° apart) and 1 Cs at 4.05 Å.", "Formation energy: −0.858 eV per atom, from bcc Cs (space group Im-3m), bcc Hg (space group Im-3m; PBE0 puts this form 18 meV per atom lower than α-Hg) and solid I₂ (space group Cmce).", "Magnetism: no moments.", "r²SCAN had relaxed the crystal to 48.23 Å³ per atom.", "Band gap (PBE0): 3.52 eV, direct, at Γ. Spin–orbit coupling, which is left out, may narrow this gap. In our tests on 207 iodides, pooled over methods from PBE and r²SCAN to hybrids and G₀W₀, it took 0.2 eV off the gap in the median, and up to 0.5. On this structure r²SCAN's gap is 2.26 eV, and direct. PBE0 is meant for wide gaps. In our tests, those that it put under 5 eV were 0.5 eV too wide on average, though ZnO's and AgCl's were a little too narrow."]}, "run_times": {"this_calculation": ["r²SCAN single point, 3 runs (13 atoms): from 17 s (10 k-points) to 56 s (15 k-points, spin-polarised) on 4 vCPUs, summing to 2.0 min.", "r²SCAN relaxation, 2 runs (13 atoms): 15 s (15 k-points, 7 steps) and 24 s (60 k-points, 2 steps) on 16 vCPUs.", "PBE0 relaxation (13 atoms, 10 k-points, 7 steps): 2.0 min on 16 vCPUs (Intel Xeon).", "r²SCAN single point with band energies (13 atoms, 15 k-points, bands at 64 k-points): 46 s on 16 vCPUs (AMD EPYC).", "r²SCAN single point with band energies (13 atoms, 15 k-points, bands at 5 k-points): 23 s on 4 vCPUs (AMD EPYC).", "PBE0 single point (13 atoms, 15 k-points): 41 s on 32 vCPUs (Intel Xeon).", "Together these used 86 vCPU-minutes."]}}